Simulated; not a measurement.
{"formula": "YScCu2Sn2", "space_group": "P3m1", "property": "band gap", "method": {"name": "HSE06, without phonons or spin–orbit coupling, but for the values that name the coupling", "program": "dft", "known_error": "In our tests HSE06 closed several narrow gaps, of up to 0.3 eV, and an optical one of 0.75 eV. A zero can also be false where the real crystal has a lower symmetry."}, "structure": {"cell": {"a": 4.441, "c": 7.124}, "sites": [["Y", "1a", 0, 0, 0], ["Sc", "1a", 0, 0, 0.4989], ["Cu", "1b", "1/3", "2/3", 0.3374], ["Cu", "1c", "2/3", "1/3", 0.8149], ["Sn", "1b", "1/3", "2/3", 0.7194], ["Sn", "1c", "2/3", "1/3", 0.2417]], "relaxed_in": "r²SCAN", "starting_structure": "a calculated one from the Open Quantum Materials Database"}, "values": {"band_gap_eV": 0.0, "band_gap_with_spin_orbit_eV": 0.0}, "ground_state": {"method": "r²SCAN", "program": "dft", "energy_above_hull_meV_per_atom": 18, "band_gap_eV": 0.0, "band_gap_with_spin_orbit_eV": 0.0, "magnetic_order": "none"}, "notes_on_the_results": {"notes": ["When HSE06 is made self-consistent with spin–orbit coupling, there is still no gap."]}, "run_times": {"this_property": ["HSE06 single point with band energies (6 atoms, 144 k-points, bands at 2 k-points): 30 s on 16 vCPUs (AMD EPYC).", "r²SCAN+SOC single point with band energies (6 atoms, 288 k-points, with a search for the band edges over many further k-points): 18 s on 16 vCPUs (AMD EPYC).", "HSE06+SOC single point with band energies (6 atoms, 144 k-points, bands at 3 k-points): 3.8 min on 16 vCPUs (AMD EPYC).", "Together these used 73 vCPU-minutes."]}}